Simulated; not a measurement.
{"series": "Core levels after adsorption of NF3 on hydroxylated HfO₂", "what_changes": "its form and face", "about": "These values are gathered from the members' own records, and the series may have further members that aren't given here. A pair of members is compared in the methods that have both. The methods disagree on it if two put it in opposite orders, each by more than any stated margin, and it's otherwise too close to tell if one is within that margin. Signs are counted likewise. A percentage is null where the mean size is within the margin. Agreement between methods doesn't show that they're right.", "quantities": [{"quantity": "F 1s binding energy from the clean face's vacuum level, in eV", "methods_and_checks": ["Plane-wave PAW DFT in VASP 6.6.1, as the difference of total energies with and without a core hole, corrected on a surface for the hole's periodic images. Each functional takes the same structure, which r²SCAN+rVV10 in our DFT code relaxed, mostly from a learned potential's proposal. Each element's binding energies are tied to one measured line, so the functionals' agreement on their size shows little, and it's their changes between members that test them. The runs have a frozen core, and on our test molecules r²SCAN's 2p shifts of Al, Si, P and S were on average 6 to 7% larger than all-electron PySCF's, by up to 0.6 eV, and some metals' were off by as large a share or more. A small shift whose initial- and final-state parts nearly cancel can be off by a larger one. A member with unlike atoms of an element gives the sort that its note names. Unless the quantity names an element, that atom can be of another element from one member to the next, as the one that binds comes first. Outside metals each face has its own zero, its vacuum level, so a change of binding energy between faces includes that of their potentials, and spectra wouldn't show it as it stands. Members can differ in their site and coverage, and their own records have the known errors."], "members": [{"member": "hydroxylated monoclinic HfO₂(-111), with 2.3 terminal OH and 2.3 bridging OH per nm²", "note": "1s of F in NF3, bonded to N; its own record has a doubt; its sort is unchecked against measurements. Its energy was slow to settle, probably as electrons drifted into a level that the hole pulls down, so every functional's value may include some or all of that transfer.", "r²SCAN": 693.54, "HSE06": 693.79, "PBEsol": 693.49}, {"member": "hydroxylated monoclinic HfO₂(001), with 7.6 bridging OH per nm²", "note": "1s of F in NF3, bonded to N; its own record has a doubt; its sort is unchecked against measurements. Its energy was slow to settle, probably as electrons drifted into a level that the hole pulls down, so every functional's value may include some or all of that transfer.", "HSE06": 693.82, "PBEsol": 693.51}]}, {"quantity": "shift from free NF3's F bonded to N, in eV", "methods_and_checks": ["Plane-wave PAW DFT in VASP 6.6.1, as the difference of total energies with and without a core hole, corrected on a surface for the hole's periodic images. Each functional takes the same structure, which r²SCAN+rVV10 in our DFT code relaxed, mostly from a learned potential's proposal. Each element's binding energies are tied to one measured line, so the functionals' agreement on their size shows little, and it's their changes between members that test them. The runs have a frozen core, and on our test molecules r²SCAN's 2p shifts of Al, Si, P and S were on average 6 to 7% larger than all-electron PySCF's, by up to 0.6 eV, and some metals' were off by as large a share or more. A small shift whose initial- and final-state parts nearly cancel can be off by a larger one. A member with unlike atoms of an element gives the sort that its note names. Unless the quantity names an element, that atom can be of another element from one member to the next, as the one that binds comes first. Outside metals each face has its own zero, its vacuum level, so a change of binding energy between faces includes that of their potentials, and spectra wouldn't show it as it stands. Members can differ in their site and coverage, and their own records have the known errors."], "members": [{"member": "hydroxylated monoclinic HfO₂(-111), with 2.3 terminal OH and 2.3 bridging OH per nm²", "note": "1s of F in NF3, bonded to N; counted from free NF3's F bonded to N; its own record has a doubt; its sort is unchecked against measurements. Its energy was slow to settle, probably as electrons drifted into a level that the hole pulls down, so every functional's value may include some or all of that transfer.", "r²SCAN": -1.26, "HSE06": -1.06, "PBEsol": -1.28}, {"member": "hydroxylated monoclinic HfO₂(001), with 7.6 bridging OH per nm²", "note": "1s of F in NF3, bonded to N; counted from free NF3's F bonded to N; its own record has a doubt; its sort is unchecked against measurements. Its energy was slow to settle, probably as electrons drifted into a level that the hole pulls down, so every functional's value may include some or all of that transfer.", "HSE06": -1.03, "PBEsol": -1.26}]}, {"quantity": "shift from the substrate's own line, of a surface atom that the species has changed, in eV", "methods_and_checks": ["Plane-wave PAW DFT in VASP 6.6.1, as the difference of total energies with and without a core hole, corrected on a surface for the hole's periodic images. Each functional takes the same structure, which r²SCAN+rVV10 in our DFT code relaxed, mostly from a learned potential's proposal. Each element's binding energies are tied to one measured line, so the functionals' agreement on their size shows little, and it's their changes between members that test them. The runs have a frozen core, and on our test molecules r²SCAN's 2p shifts of Al, Si, P and S were on average 6 to 7% larger than all-electron PySCF's, by up to 0.6 eV, and some metals' were off by as large a share or more. A small shift whose initial- and final-state parts nearly cancel can be off by a larger one. A member with unlike atoms of an element gives the sort that its note names. Unless the quantity names an element, that atom can be of another element from one member to the next, as the one that binds comes first. Outside metals each face has its own zero, its vacuum level, so a change of binding energy between faces includes that of their potentials, and spectra wouldn't show it as it stands. Members can differ in their site and coverage, and their own records have the known errors."], "members": [{"member": "hydroxylated monoclinic HfO₂(-111), with 2.3 terminal OH and 2.3 bridging OH per nm²", "note": "4f7/2 of surface Hf bonded to 6 O, and to N of the species; its sort is unchecked against measurements", "r²SCAN": 0.19, "HSE06": 0.21, "PBEsol": 0.18}, {"member": "hydroxylated monoclinic HfO₂(001), with 7.6 bridging OH per nm²", "note": "4f7/2 of surface Hf bonded to 6 O, and to N of the species; its sort is unchecked against measurements", "r²SCAN": 0.02, "HSE06": 0.04, "PBEsol": 0.04}, {"member": "amorphous HfO₂ with 6.7 OH per nm²", "note": "4f7/2 of surface Hf bonded to 6 O, and to N of the species; its sort is unchecked against measurements", "r²SCAN": 0.27, "HSE06": 0.3, "PBEsol": 0.25}], "agreement": {"margin": 0.1, "all methods": {"on_each_member's_sign": {"agree": 2, "disagree": 0, "too_close_to_tell": 1}, "on_each_pair's_order": {"agree": 2, "disagree": 0, "too_close_to_tell": 1}}, "HSE06 against r²SCAN": {"on_each_member's_sign": {"agree": 2, "disagree": 0, "too_close_to_tell": 1}, "on_each_pair's_order": {"agree": 2, "disagree": 0, "too_close_to_tell": 1}, "mean_difference": 0.0233, "mean_absolute_difference_as_percent_of_the_mean_size": 14.6, "mean_absolute_difference_in_changes_between_members_as_percent_of_their_mean_size": 4.0}, "PBEsol against r²SCAN": {"on_each_member's_sign": {"agree": 2, "disagree": 0, "too_close_to_tell": 1}, "on_each_pair's_order": {"agree": 2, "disagree": 0, "too_close_to_tell": 1}, "mean_difference": -0.00333, "mean_absolute_difference_as_percent_of_the_mean_size": 10.4, "mean_absolute_difference_in_changes_between_members_as_percent_of_their_mean_size": 16.0}}}]}